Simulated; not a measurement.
{"formula": "SrZn12", "space_group": "I4/mmm", "property": "Bader charges", "method": {"name": "r²SCAN, with Bader's analysis of the density", "program": "our DFT code", "known_error": "In our tests on over 100 crystals, our DFT code's and VASP's mean charges of an element differed by 0.01 e in the median, and by about 0.3 e at most, in perchlorates, where our DFT code's match a calculation with all the electrons."}, "notes": ["Sites are numbered by element in the order of the structure's list, and are given only where an element's atoms differ by 0.05 e or more.", "A Bader charge is not an oxidation state: in a salt it's usually smaller, and in an alloy it also counts how the atoms share the space.", "Our own script averages the atoms' charges, and gives any maximum of the density on a bond between two like atoms of a non-metal or metalloid to those atoms.", "Electrons between the atoms, as in an electride, count as an atom's unless the density has a maximum there."], "structure": {"cell": {"a": 8.973, "c": 5.125}, "sites": [["Sr", "2a", 0, 0, 0], ["Zn", "8f", 0.25, 0.25, 0.25], ["Zn", "8i", 0.3572, 0, 0], ["Zn", "8j", 0.2696, 0.5, 0]], "relaxed_in": "r²SCAN", "starting_structure": "a calculated one from the Alexandria database"}, "values": {"mean_charges_e": {"Sr": 1.29, "Zn": -0.11}, "charges_of_unlike_sites_e": {"Zn1": -0.13, "Zn2": -0.04, "Zn3": -0.15}, "mean_basin_volumes_Å3": {"Sr": 17.9, "Zn": 15.7}}, "ground_state": {"method": "r²SCAN", "program": "our DFT code", "energy_above_hull_meV_per_atom": 81, "magnetic_order": "none"}, "run_times": {"this_property": ["Our DFT code, r²SCAN single point with Bader charges (13 atoms, 500 k-points): 51 s on 4 vCPUs (Intel Xeon)."]}}